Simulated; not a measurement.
{"formula": "FeCl4", "space_group": "Cmmm", "property": "relaxed structure and formation energy", "method": {"name": "r²SCAN+U+rVV10 (U = 2.5 eV on Fe)", "program": "dft", "known_error": "On oxides and halides with a U in our tests, it missed measured formation enthalpies by 0.03 eV per atom and volumes by 2% on average. Its competing phases and elements may have used any of our builds. Put on one zero, their energies agreed within 0.13 meV per atom in nine of ten, but about one magnetic run in fifty ended in another state."}, "notes": ["The hull is built from a list of measured and predicted phases of these elements, in the same method. Most of those were relaxed by a learned potential and then loosely by DFT, which in a few left the potential's cell as it was.", "The energies of the metals with a U, and of O₂, F₂ and Cl₂, each have a shift that is fitted to measured formation enthalpies.", "The states at the Fermi level are averaged over about 0.1 eV.", "A label such as Cl1 counts that element's sites, in the structure's order.", "The formation energy is relative to Fe's fitted energy and Cl₂'s fitted energy.", "r²SCAN+U+rVV10 can choose the wrong magnetic order, or give one to a crystal that really has none."], "caution": "Some of these results are doubtful; see the notes after them.", "structure": {"cell": {"a": 7.284, "b": 9.061, "c": 3.433}, "sites": [["Fe", "2d", 0, 0, 0.5], ["Cl", "4h", 0.3134, 0, 0.5], ["Cl", "4i", 0, 0.1832, 0]], "relaxed_in": "r²SCAN+U+rVV10 (U = 2.5 eV on Fe)", "before_relaxation": {"source": "a calculated one from the Materials Project", "space_group": "Cmmm", "cell": {"a": 7.674, "b": 9.203, "c": 3.496}, "sites": [["Fe", "2a", 0, 0, 0], ["Cl", "4h", 0.2164, 0, 0.5], ["Cl", "4i", 0, 0.2327, 0]]}}, "values": {"formation_energy_eV_per_atom": -0.665, "energy_above_hull_meV_per_atom": 178, "band_gap_eV": 0.0, "states_at_fermi_level_per_eV_per_atom": 0.42, "unenhanced_sommerfeld_coefficient_mJ_per_K2_per_mol_of_atoms": 1.0, "density_g_per_cm3": 2.9, "volume_Å3_per_atom": 22.66, "magnetic_order": "antiferromagnetic", "kind_of_order_is_decided_in_this_method": false, "net_moment_μB_per_formula_unit": 0.0, "dimensions_of_bonding": 1, "is_polar": false, "nearest_neighbours_Å": {"Fe–Cl": 2.28}, "neighbours": {"Fe": "6 Cl (2 at 2.28 and 4 at 2.39 Å) [FeCl₆ octahedron]", "Cl1": "1 Fe at 2.28 Å and 1 Cl at 2.72 Å (Fe–Cl–Cl 180°)", "Cl2": "2 Fe at 2.39 Å (92° apart)"}, "shortest_distances_of_other_pairs_Å": {"Fe–Fe": 3.43}, "lowest_mixture_of_other_formulas": [{"formula": "FeCl3", "space_group": "R-3", "share_of_atoms": 0.8, "formation_energy_eV_per_atom": -1.054, "structure_is_from": "the Materials Project"}, {"formula": "Cl2", "share_of_atoms": 0.2}], "energy_above_that_mixture_meV_per_atom": 178}, "notes_on_the_results": {"notes": ["DFT reaches this structure both by itself and after a learned potential has taken the relaxation's first steps. No distortion of lower symmetry was looked for, except any that an order of spins or orbitals brings, so the crystal may be unstable against one.", "Through its 6 Cl, Fe shares edges with 2 Fe.", "The strongest bonds, judged by their lengths, form chains, and the shortest contact between those is Cl–Cl at 2.72 Å.", "Another structure of this formula, one from the Materials Project in space group Cmmm too but with its atoms arranged differently, lies 19 meV per atom above the crystal.", "The magnetic order is undecided, since the lowest states are too close to rank with confidence.", "Occupations of the d shells' natural orbitals, out of 1 for each spin, with U = 2.5 eV on Fe: Fe, majority 1.00 × 4, 0.93 and minority 0.40, 0.33, 0.13, 0.12, 0.06.", "The electrons with a U may settle in several states, and this is the lowest that a search found in this cell.", "The crystal comes out as a metal with its U, which suits insulators: a U favours moments, and an order of charges or orbitals that would open a gap can be missed."]}, "run_times": {"relaxation_and_ground_state": ["r²SCAN+U+rVV10 single point, 29 runs: from 4 s (5 atoms, 72 k-points, spin-polarised) to 28 s (20 atoms, 48 k-points, spin-polarised, light settings) on 4 vCPUs, summing to 5.2 min.", "r²SCAN+U+rVV10 search for the lowest filling of the orbitals, 4 runs (spin-polarised, light settings): from 10 s (10 atoms, 12 k-points) to 44 s (5 atoms, 45 k-points) on 4 vCPUs (Intel Xeon), summing to 1.8 min.", "r²SCAN+U+rVV10 relaxation, 10 runs (spin-polarised): from 11 s (5 atoms, 120 k-points, 5 steps) to 92 s (5 atoms, 288 k-points, 20 steps) on 4 vCPUs, summing to 9.0 min.", "r²SCAN+U+rVV10 relaxation (5 atoms, 784 k-points, spin-polarised, 5 steps): 5 s on one H100 GPU.", "r²SCAN+U+rVV10 single point with band energies (10 atoms, 384 k-points, bands at 200 k-points, spin-polarised): 57 s on 4 vCPUs (Intel Xeon 6975P-C).", "Together these used 68 vCPU-minutes and 5 s of an H100."]}}